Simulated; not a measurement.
{"formula": "Ca2BiAt", "space_group": "R-3m", "property": "relaxed structure and formation energy", "method": {"name": "r²SCAN+rVV10", "program": "dft", "known_error": "On compounds with a large volume per atom in our tests, it missed measured formation enthalpies by 0.06 eV per atom and volumes by 1.7% on average."}, "notes": ["A learned potential took the relaxation's first steps, and DFT finished it. No distortion of lower symmetry was looked for, except any that an order of spins or orbitals brings, so the crystal may be unstable against one.", "The values with spin–orbit coupling rest on a further run, with no atom moved. All the others leave it out. In our tests on four compounds of Pb, formation energies lay 0.12 eV per atom below measured enthalpies on average without the coupling, and 0.03 below with it.", "The hull is built from a list of measured and predicted phases of these elements, in the same method. Most of those were relaxed by a learned potential and then loosely by DFT, which in a few left the potential's cell as it was.", "Our list of phases has no other structure of this formula, so none was compared.", "Nearly all the compounds of At from which the hull is built are copies of like elements' compounds, so a missing competing phase is likelier than usual.", "Spin–orbit coupling, left out unless a result names it, is strong in At. In our r²SCAN tests it raised four astatides' formation energies by 0.2 eV per At atom, lowered KAtF₄'s by as much, and narrowed the astatides' gaps by up to 0.9 eV.", "Astatine has no stable isotope, so this crystal is radioactive.", "Its two gaps alone don't show whether spin–orbit coupling has inverted the bands.", "Without spin–orbit coupling, the gap in r²SCAN+rVV10 of a compound of Pb, Bi or Po can be far wider than the real one, as it is in PbTe and Bi₂Te₃.", "With spin–orbit coupling a gap in r²SCAN+rVV10 is usually too narrow, unless the bands are inverted, so it needn't be nearer the real one than the gap without."], "structure": {"cell": {"a": 4.691, "c": 22.892}, "sites": [["Ca", "6c", 0, 0, 0.265], ["Bi", "3a", 0, 0, 0], ["At", "3b", 0, 0, 0.5]], "relaxed_in": "r²SCAN+rVV10", "before_relaxation": {"source": "a guess, made by putting other elements into another crystal's structure, with its cell estimated from like compounds, by learned potentials and a fit to DFT's volumes", "space_group": "R-3m", "cell": {"a": 4.707, "c": 22.931}, "sites": [["Ca", "6c", 0, 0, 0.2654], ["Bi", "3a", 0, 0, 0], ["At", "3b", 0, 0, 0.5]]}}, "values": {"formation_energy_eV_per_atom": -1.266, "energy_above_hull_meV_per_atom": 17, "band_gap_eV": 1.25, "gap_is_direct": true, "least_direct_gap_eV": 1.25, "density_g_per_cm3": 5.7, "volume_Å3_per_atom": 36.36, "magnetic_order": "none", "formation_energy_with_spin_orbit_eV_per_atom": -1.195, "band_gap_with_spin_orbit_eV": 0.75, "least_direct_gap_with_spin_orbit_eV": 0.75, "dimensions_of_bonding": 3, "is_polar": false, "nearest_neighbours_Å": {"Ca–Bi": 3.13, "Ca–At": 3.52}, "neighbours": {"Ca": "3 Bi at 3.13 Å and 3 At at 3.52 Å", "Bi": "6 Ca at 3.13 Å [octahedron, angles 83 to 97°]", "At": "6 Ca at 3.52 Å [AtCa₆ octahedron, angles 84 to 96°]"}, "lowest_mixture_of_other_formulas": [{"formula": "Ca8Bi5At", "space_group": "I-4", "share_of_atoms": 0.5, "formation_energy_eV_per_atom": -1.14, "structure_is_by_analogy": true}, {"formula": "Ca3BiAt3", "space_group": "I4_132", "share_of_atoms": 0.5, "formation_energy_eV_per_atom": -1.425, "structure_is_by_analogy": true}], "energy_above_that_mixture_meV_per_atom": 17}, "notes_on_the_results": {"notes": ["The formation energy is relative to fcc Ca, rhombohedral Bi and solid At₂ (a calculated form, as the solid has never been made).", "The relaxed crystal is itself among the listed phases, one built by analogy with a form of Ca₂PI.", "No moments survive from a start with parallel spins.", "The band gap is direct, at Γ."]}, "run_times": {"relaxation_and_ground_state": ["The learned potential PET-MAD, first guess at the structure, which DFT may not use (4 atoms): 11 s on 4 vCPUs (Intel Xeon).", "r²SCAN+rVV10 single point, 2 runs (4 atoms): 12 s (49 k-points) and 13 s (64 k-points, spin-polarised) on 4 vCPUs.", "r²SCAN+rVV10 relaxation, 2 runs (4 atoms): 28 s (256 k-points, 2 steps) and 2.3 min (64 k-points, 13 steps) on 4 vCPUs (Intel Xeon).", "r²SCAN+rVV10 single point with band energies, 2 runs (4 atoms, 64 k-points): 12 s (bands at 7 k-points) and 21 s (bands at 48 k-points) on 4 vCPUs (Intel Xeon).", "r²SCAN+rVV10+SOC single point with band energies (4 atoms, 49 k-points, bands at 8 k-points): 53 s on 4 vCPUs (Intel Xeon).", "r²SCAN+rVV10+SOC single point with band energies (4 atoms, 49 k-points, with a search for the band edges over many further k-points): 34 s on 16 vCPUs (Intel Xeon).", "Together these used 28 vCPU-minutes."]}}